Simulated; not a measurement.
{"formula": "CeCd(AsO4)2", "space_group": "I-4m2", "property": "effective masses", "method": {"name": "r²SCAN without spin–orbit coupling or phonons, as the bare bands' conductivity masses, averaged over each edge's carriers at 300 K", "program": "The DFT code and BoltzTraP2 26.3.1"}, "notes": ["A carrier's mass is the harmonic mean over directions.", "The distance to the next band is the least at one k-point, among the states within 0.1 eV of the edge.", "Values are capped at 50 mₑ. A heavier mass is only rough, and the interpolation's noise can make it far too light.", "Coordinates of k are in the reciprocal axes of the conventional cell.", "The remaining notes are on the crystal's structure and ground state.", "The gap of an oxide of Zn, Cd, In or tetravalent Sn in r²SCAN is often half the real one."], "caution": "Some of these results are doubtful; see the notes after them.", "structure": {"cell": {"a": 7.103, "c": 6.359}, "sites": [["Ce", "2a", 0, 0, 0], ["Cd", "2c", 0, 0.5, 0.25], ["As", "2b", 0, 0, 0.5], ["As", "2d", 0, 0.5, 0.75], ["O", "8i", 0.1796, 0, 0.6752], ["O", "8i", 0.3157, 0, 0.0826]], "relaxed_in": "r²SCAN", "starting_structure": "a calculated one from the Alexandria database"}, "values": {"electron_mass_mₑ": "over 50", "electron_masses_by_direction_mₑ": {"in the ab plane": "over 50", "along c": "over 50"}, "electron_density_of_states_mass_mₑ": "over 50", "conduction_bottom_at": "zone-boundary point k = (0.5, 0.5, 0.5)", "distance_to_the_next_conduction_band_eV": 0.0, "hole_mass_mₑ": 3.7, "hole_masses_by_direction_mₑ": {"in the ab plane": 3.6, "along c": 4.1}, "hole_density_of_states_mass_mₑ": 9.9, "effective_density_of_valence_states_at_300_K_per_cm3": 7.8e+20, "valence_top_at": "near k = (0, 0, 0.24)", "distance_to_the_next_valence_band_eV": 0.03}, "ground_state": {"method": "r²SCAN", "program": "dft", "energy_above_hull_meV_per_atom": 4, "magnetic_order": "none"}, "notes_on_the_results": {"notes": ["Electrons, whose edge lies at the zone-boundary point k = (0.5, 0.5, 0.5): 130 mₑ in the ab plane and 59 along c, with a harmonic mean of 93. Their density-of-states mass, with all bands and valleys, is 68 mₑ. At the edge's own wavevector, the next band lies 0.03 eV higher. Among the states within 0.1 eV of the edge, that vertical distance falls to zero.", "HSE06 puts the conduction bottom at zone-boundary point k = (0.5, 0, 0.5), so the electrons' masses may differ from these.", "HSE06 puts the valence top at zone-boundary point k = (0.5, 0, 0.5), so the holes' masses may differ from these.", "The conduction band may be cerium's 4f, which r²SCAN misplaces."], "on_the_method": {"known_error": "We have no test on bands as narrow as its electrons' and holes', whose masses depend strongly on the functional, and whose real carriers often hop as small polarons."}}, "run_times": {"this_property": ["r²SCAN single point with band energies, 2 runs (12 atoms, 4×4×4 k-mesh): 13 s (bands at 2 k-points) and 18 s (bands at 40 k-points) on 4 vCPUs (Intel Xeon).", "r²SCAN single point with band energies, 4 runs (12 atoms, 4×4×4 k-mesh): from 14 s (bands at 200 k-points) to 41 s (bands at 320 k-points) on 16 vCPUs (Intel Xeon), summing to 1.9 min.", "BoltzTraP2, band interpolation and Boltzmann transport (12 atoms, 12 bands, 414 irreducible k-points): 7 s on 4 vCPUs (AMD EPYC).", "Together these used 32 vCPU-minutes."]}}